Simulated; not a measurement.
{"step": "SiCl4* → SiCl3* + Cl*", "covered_by": "Si*, 21 in the cell, or 13.7 a nm²", "face": "NbSi₂(10-12)", "about": "Part of a network of reactions for the thermal atomic layer deposition of NbSi2 on itself. The slab was cut from the crystal at rev-vdW-DF2's lattice (a = 4.810, c = 6.607 Å), and is 7.6 Å thick, with its lowest 52% of atoms held and Si outermost. In rev-vdW-DF2 it had the lowest surface energy, by only 1 to 3%, of 24 endings of 6 low-index faces that aren't polar, each in its smallest cell, at chemical potentials midway between those of the film's equilibria with its two neighbouring solids. In rev-vdW-DF2's tests of this slab with Cl, CO and an adatom, a finer k-mesh than the energies' moved an energy of adsorption by up to 0.006 eV (0.5%), a wider cell (where the site was the same) by 0.01 eV (1.0%), and more held layers by 0.03 eV (2.5%), where the percentages are of those energies' mean size.", "method": "Plane-wave PAW DFT in our DFT code. rev-vdW-DF2 made the structures and vibrations, from starts that learned potentials proposed, and r²SCAN+rVV10, optB88-vdW and RPBE are single points on those structures. optB88-vdW is close kin to rev-vdW-DF2, so their agreement shows little. RPBE has no dispersion, so it binds large fragments too weakly, to the slab and to each other. A star marks what is adsorbed. Energies are electronic, with no zero-point energy unless they say so. PET-MAD ran with D3 dispersion. The slab is Nb27Si60, with its lowest 45 atoms held, in a cell of 1.53 nm² by 27.5 Å, with a dipole correction. Its k-mesh is 2×2 shifted for structures and 3×3 shifted for energies, which are extrapolated from a Gaussian smearing of 0.2 eV. Each energy had a search for lower electronic states. rev-vdW-DF2's also tested for a magnet, and the other methods have spin only where it found one. In a bond or a structure the slab's atoms are marked (s) and the layer's (l), and z is from the slab's highest atom under the layer alone. Atoms count as bonded within 1.22 times the sum of their covalent radii plus 0.1 Å, and hollows of different stacking aren't told apart. Wavenumbers are with the slab held still, so by the reduced mass the stretch of a bond to one of its atoms is too low, by up to about half where that atom is much the lighter. The layer is held still too, so the stretch of a heavy atom's bond to one of its light atoms can be several times too low. The layer serves as the surface. Its atoms stay near their places in the lowest arrangement found in which all touch the slab, and none of the slab's moves by over about 1.8 Å. Each energy is taken against that layer alone. Whatever the equation names is added to the whole layer. Whether such a layer would form, or last at a process's temperature, isn't tested here. Each reactant and product is at its lowest found, in a cell of its own with the whole layer. But SiCl4* was sought by landing the free molecule, so a lower form may lie behind a barrier. A path may pass through such a form, and the values still count from the given one.", "the_layer_alone_in_rev-vdW-DF2": {"copies_by_their_bonds": {"Si to 1 Nb and 1 Si": 9, "Si to 1 Si": 4, "Si to 2 Nb and 2 Si": 2, "Si to 1 Nb and 3 Si": 2, "Si to 1 Nb and 2 Si": 2, "Si to 2 Nb and 1 Si": 1, "Si to 2 Si": 1}, "contacts_of_bonding_length_between_copies": {"Si–Si": 29}}, "search": "The learned potential PET-MAD began 18 scans and 40 guesses with the bonds half made, and refined the lowest. DFT tried 2 of its lowest paths, and a lower one may exist. Moves between sites are taken to be faster than the step.", "known_errors": ["Against 15 barriers of small molecules on Ru, Rh, Ir and NiAl, derived from measurements (three are those of functionals that match molecular beams, one of them RPBE), the mean absolute error was 0.41 eV (46% of the mean size) in rev-vdW-DF2, 0.50 (55%) in r²SCAN+rVV10, 0.35 (39%) in optB88-vdW and 0.16 (18%) in RPBE. On average rev-vdW-DF2 put the 7 from the gas 0.56 eV (77%) too low, the 5 splittings on the surface 0.29 eV (31%) too low and the 3 recombinations 0.28 eV (22%) too high. In rev-vdW-DF2, 29 differences between them of over 0.2 eV (0.87 on average) were 58% off, and 86% had the right sign. So rev-vdW-DF2 missed our pass mark (0.2 eV and 25%, with differences under 50% off and 85% right in sign). RPBE met it. Trends between faces are barely tested. No measured case had a halogen, a precursor or a large ligand, or was on Mo or a silicide.", "That check is of clean faces. Among spectators only two values were checked, water's binding among O on Ru and CO's barrier to burning among O on Rh (with 0.44 of a layer, against the measured 0.5), and the mean absolute error was 0.18 eV (20% of the mean size) in rev-vdW-DF2, 0.33 (37%) in r²SCAN+rVV10, 0.18 (21%) in optB88-vdW and 0.27 (30%) in RPBE. These are too few for a pass.", "A lower arrangement may exist. A fragment that is no step's reactant has seldom had such a start.", "Of 161 random states and tops on covered faces, a search twice as long from another seed found one lower by over 0.1 eV for 29 (18%), by 1.12 eV at most, and only a higher one for 25. It found one for 1 of the 2 that had none.", "In 14 random cases with no spin in the narrower cells, VASP's r²SCAN+rVV10 gave the saddles' heights over their two ends within 0.008 eV of this program's on average (1.0% of their mean size), and 0.04 eV at worst."], "outcome": "The top is a saddle that was converged on DFT's forces, with a negative curvature along its mode. DFT relaxations from its two sides gave the structures before and after it. Those could stop at 0.05 eV/Å, so either may be a shelf and no true minimum.", "top_above_the_reactants_eV": {"covered": {"rev-vdW-DF2": 0.36, "r²SCAN+rVV10": 0.46, "optB88-vdW": 0.34, "RPBE": 0.57, "range": "0.23 eV, 53% of their mean size (0.12 eV without RPBE)"}, "clean": {"rev-vdW-DF2": 0.45, "r²SCAN+rVV10": 0.53, "optB88-vdW": 0.5, "RPBE": 0.76}}, "top_above_the_free_molecule_eV": {"covered": {"rev-vdW-DF2": -0.1, "r²SCAN+rVV10": 0.01, "optB88-vdW": -0.24, "RPBE": 0.84, "range": "1.08 eV, 363% of their mean size (0.25 eV without RPBE)", "signs": "differ, but only by RPBE's"}, "clean": {"rev-vdW-DF2": 0.04, "r²SCAN+rVV10": 0.12, "optB88-vdW": -0.02, "RPBE": 0.98}}, "rise_of_the_top_from_the_clean_face_eV": {"rev-vdW-DF2": -0.14, "r²SCAN+rVV10": -0.12, "optB88-vdW": -0.22, "RPBE": -0.14, "range": "0.10 eV, 65% of their mean size (0.10 eV without RPBE)", "signs": "agree"}, "rates": {"about": "By transition-state theory, at kT/h over the highest in free energy of the top and the two sides, with no tunnelling, diffusion or count of equivalent paths. Where two fragments meet, a constant is per site, and is to be multiplied by both coverages. The adsorbate's atoms vibrate harmonically on a rigid slab, with imaginary modes and those under 50 cm⁻¹ raised to that, which understates the entropy of what is loosely bound. They leave out the layer's own vibrations and the entropy of its arrangements. The products apart have no energy here, so no rise to them is counted.", "°C": [200, 300, 400], "forward": {"rev-vdW-DF2_zero_point_change_to_the_top_eV": -0.03, "rev-vdW-DF2_prefactor_over_the_top_at_300_°C_per_s": "1.0e+12", "log10_rate_constant_per_s": {"rev-vdW-DF2": [8.4, 9.1, 9.5], "r²SCAN+rVV10": [7.4, 8.2, 8.8], "optB88-vdW": [8.6, 9.3, 9.7], "RPBE": [6.2, 7.2, 7.9], "range": [2.4, 2.1, 1.8], "range_without_RPBE": [1.2, 1.1, 0.9]}}, "from_the_gas": {"about": "Of an ideal gas that is trapped at every collision, and then either leaves or takes this step, on 15 sites a nm².", "collisions_per_site_and_s_at_10_Pa": [6200.0, 5600.0, 5200.0], "log10_chance_per_collision": {"rev-vdW-DF2": [-3.0, -3.0, -2.9], "r²SCAN+rVV10": [-4.1, -3.9, -3.7], "optB88-vdW": [-1.5, -1.7, -1.9], "RPBE": [-12.9, -11.2, -9.9], "range": [11.4, 9.5, 8.0], "range_without_RPBE": [2.6, 2.2, 1.8]}}}, "in_rev-vdW-DF2": {"apart": {"SiCl4*": "no bond to the slab", "Cl*": "Cl to 1 Si"}, "along_the_path": {"before": {"eV_against_the_top_on_the_structures_mesh": -0.02, "parting_Cl1–Si2_Å": 2.16, "bonded": "Si to 1 Si"}, "top": {"eV_against_the_top_on_the_structures_mesh": 0.0, "parting_Cl1–Si2_Å": 2.24, "bonded": "Si to 1 Si"}, "after": {"eV_against_the_top_on_the_structures_mesh": -1.32, "parting_Cl1–Si2_Å": 3.71, "bonded": "Cl to 1 Si; Si to 1 Si"}}, "at_the_top": {"bonds_to_the_slab_Å": {"Si2–Si(l)": [2.43]}, "own_bonds_Å": {"Cl1–Si2": 2.24, "Si2–Cl3": 2.13, "Si2–Cl4": 2.1, "Si2–Cl5": 2.17}, "bader_charge_e": -0.49, "bader_charges_e": {"Cl1": -0.68, "Si2": 2.31, "Cl3": -0.72, "Cl4": -0.71, "Cl5": -0.7}, "work_function_eV": {"the_layer_alone": 4.68, "with_it": 5.55}, "wavenumbers_cm-1": "37i 20 26 30 73 92 127 139 203 216 229 276 399 453 496", "structure_Å": "Cl1 0.00 0.00 3.86; Si2 -0.64 1.99 4.66; Cl3 0.87 3.46 4.41; Cl4 -0.14 1.40 6.61; Cl5 -2.56 2.83 5.26; Si(l) -1.58 2.31 2.44"}}, "notes": ["SiCl4* is taken as it lands from the gas, with no full bond from its Si to the slab. A form with one may be much lower, and may be the one in which it lands on another face.", "The two faces' tops are bound in unlike ways, so their difference includes a change of path.", "In RPBE the reactant lies above the free molecule at this structure, so barriers and rates from that state mean little there."], "notes_on_the_results": {"doubts": ["Cl* moves an atom of the slab or the layer by 1.18 Å, so it doesn't simply lie on the face as that was cut."]}, "run_times": ["a search for a fragment's layers with the learned potential PET-MAD (120 atoms): 4,608 s on 16 vCPUs (AMD EPYC).", "anneals by molecular dynamics, and relaxations with a learned potential, and not DFT (108 atoms): 109 s on one shared H100.", "relaxations with a learned potential, and not DFT (108 atoms): 1 s on one shared H100.", "rev-vdW-DF2 relaxation of a slab in our DFT code, 5 runs (108 atoms): 69 to 126 s each on 16 vCPUs (AMD EPYC, Intel Xeon).", "rev-vdW-DF2 single point on a slab in our DFT code, with a search for lower electronic states, 4 runs (108 to 113 atoms): 25 to 421 s each on 16 vCPUs (AMD EPYC, Intel Xeon).", "a search for a fragment's poses with the learned potential PET-MAD (113 atoms): 652 s on 16 vCPUs (AMD EPYC).", "a search for a step's saddles with the learned potential PET-MAD (113 atoms): 3,515 s on 16 vCPUs (Intel Xeon).", "rev-vdW-DF2 search for a saddle and its ends in our DFT code, with the learned potential PET-MAD choosing the steps (113 atoms): 656 s on 16 vCPUs (AMD EPYC).", "r²SCAN+rVV10 single point on a slab in our DFT code, with a search for lower electronic states, 2 runs (108 to 113 atoms): 164 to 526 s each on 16 vCPUs (AMD EPYC, Intel Xeon).", "optB88-vdW single point on a slab in our DFT code, with a search for lower electronic states, 2 runs (108 to 113 atoms): 140 to 178 s each on 16 vCPUs (Intel Xeon).", "RPBE single point on a slab in our DFT code, with a search for lower electronic states, 2 runs (108 to 113 atoms): 48 to 109 s each on 16 vCPUs (AMD EPYC, Intel Xeon).", "rev-vdW-DF2 force constants of an adsorbate by finite differences in our DFT code (113 atoms): 1,704 s on 16 vCPUs (Intel Xeon)."]}